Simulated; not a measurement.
{"formula": "TiPdAl2", "space_group": "P4/mmm", "property": "Bader charges", "method": {"name": "r²SCAN, with Bader's analysis of the density", "program": "our DFT code", "known_error": "In our tests on over 100 crystals, our DFT code's and VASP's mean charges of an element differed by 0.01 e in the median, and by about 0.3 e at most, in perchlorates, where our DFT code's match a calculation with all the electrons."}, "notes": ["A Bader charge is not an oxidation state: in a salt it's usually smaller, and in an alloy it also counts how the atoms share the space.", "Our own script averages the atoms' charges, and gives any maximum of the density on a bond between two like atoms of a non-metal or metalloid to those atoms.", "Electrons between the atoms, as in an electride, count as an atom's unless the density has a maximum there."], "caution": "The crystal's structure or ground state is in some doubt; see the notes after the results.", "values": {"mean_charges_e": {"Ti": 1.12, "Pd": -2.08, "Al": 0.48}, "mean_basin_volumes_Å3": {"Ti": 11.1, "Pd": 23.9, "Al": 12.8}}, "structure": {"cell": {"a": 4.007, "c": 3.774}, "sites": [["Ti", "1a", 0, 0, 0], ["Pd", "1c", 0.5, 0.5, 0], ["Al", "2e", 0, 0.5, 0.5]], "relaxed_in": "r²SCAN", "starting_structure": "a calculated one from the Alexandria database"}, "ground_state": {"method": "r²SCAN", "program": "our DFT code", "energy_above_hull_meV_per_atom": 62, "magnetic_order": "antiferromagnetic", "kind_of_order_is_decided_in_this_method": false}, "notes_on_the_results": {"notes": ["The remaining notes are on the crystal's structure and ground state.", "Another structure of this formula, one from Alexandria in space group P4/mmm too but with its atoms arranged differently, lies 51 meV per atom below the crystal.", "The magnetic order is undecided, since the lowest states are too close to rank with confidence. Only some starts reach its moments, and DFT often gives such a metal moments that the real one lacks, so this one's may not be real."]}, "run_times": {"this_property": ["Our DFT code, r²SCAN single point with Bader charges (8 atoms, 1,728 k-points, spin-polarised): 14 s on 16 vCPUs (AMD EPYC)."]}}